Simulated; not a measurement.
{"formula": "RbClO3", "space_group": "R3m", "property": "the electronic and static permittivities, Born charges and optical vibrations at Γ", "method": {"name": "the dielectric response, starting from the crystal as relaxed in r²SCAN0", "program": "our DFT code", "run_in": "r²SCAN0", "as_run": ["Our DFT code calculated the response to a field and the vibrations at Γ by perturbation theory in r²SCAN0, for the relaxed crystal."], "by_quantity": ["birefringence: r²SCAN0, of the electrons alone, at long wavelengths; in size", "refractive index: r²SCAN0, of the electrons alone, at long wavelengths"], "in_general": "Perturbation theory gives the electronic permittivity and, except in most magnets, the Born charges. Where it can't take the ground state's functional, another stands in. Harmonic vibrations give the ions' part. Against measurements, r²SCAN's electronic permittivity was typically 5% off (HSE06's 2%), at worst 31% high or 66% low, and the top frequency 3%. Across 120 crystals, r²SCAN's static permittivity was typically 4% off below 20, and 21% above. Our DFT code gives the electrons' response and force constants. A repeat uses VASP. Our own scripts take slopes where runs give only forces or Berry phases, impose symmetry and sum rules, find the modes, and apply Gonze and Lee's formulas."}, "notes": ["Our DFT code calculated the response to a field and the vibrations at Γ by perturbation theory in r²SCAN0, for the relaxed crystal."], "structure": {"cell": {"a": 6.067, "c": 8.073}, "sites": [["Rb", "3a", 0, 0, 0], ["Cl", "3a", 0, 0, 0.468], ["O", "9b", 0.1296, 0.8704, 0.3984]], "relaxed_in": "r²SCAN0", "starting_structure": "a measured one from the Crystallography Open Database"}, "values": {"electronic_permittivity": 2.28, "static_permittivity": 5.3, "refractive_index": 1.511, "birefringence": 0.101, "lowest_optical_vibration_at_Γ_in_cm⁻¹": 78, "highest_vibration_at_Γ_without_the_longitudinal_shift_in_cm⁻¹": 1021, "highest_vibration_at_Γ_with_the_longitudinal_shift_in_cm⁻¹": 1096}, "notes_on_the_results": {"notes": ["Electronic permittivity ε∞, with the ions held: 2.38 in the plane of a and b and 2.08 along c, with a mean of 2.28. Well below the gap and above the vibrations, the mean gives a refractive index of 1.511, and the birefringence is 0.101, with the lower index for a field along c.", "Born charges in e, as means over directions: Rb +1.25, Cl +2.34 (principal values +1.17, +2.93 and +2.93), O −1.20 (principal values −2.08, −0.84 and −0.67). For a shift and a field along c they are +1.17, +1.17 and −0.78.", "Static permittivity, with the ions free and the cell held: 5.38 in the plane of a and b and 5.26 along c, with a mean of 5.34. Of the 3.06 that the ions add to the mean, 1.62 comes from the vibration at 100 cm⁻¹ (kinetic energy 49% Rb, 30% O and 21% Cl) and 1.02 from that at 78 cm⁻¹ (49% Rb, 29% O and 21% Cl). The polar vibrations' mean frequency, weighted by what each adds and taken over inverse squares, is 96 cm⁻¹.", "Optical vibrations at Γ, without the longitudinal shift, in cm⁻¹: 78*, 100* (×2), 128, 148* (×2), 510* (×2), 648*, 1006*, 1021* (×2). Those marked * are infrared-active. The lowest one's kinetic energy is 49% Rb, 29% O and 21% Cl, and the highest one's 62% O and 38% Cl. With the field that a long polar wave brings, the highest frequency in any direction is 1096 cm⁻¹."]}, "run_times": {"this_calculation": ["Our DFT code, r²SCAN0 DFPT Γ-point phonons with their ground state (5 atoms, 108 k-points): 2.7 min on 16 vCPUs (AMD EPYC).", "Our DFT code, r²SCAN0 single point (5 atoms, 32 k-points): 4 s on 16 vCPUs (AMD EPYC).", "Our DFT code, r²SCAN0 DFPT permittivity and Born charges with their ground state (5 atoms, 32 k-points): 19 s on 16 vCPUs (AMD EPYC).", "Together these used 49 vCPU-minutes."]}}